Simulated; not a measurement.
{"formula": "MgPt3", "space_group": "Pm-3m", "property": "relaxed structure and formation energy", "method": {"name": "r²SCAN", "program": "our DFT code", "known_error": "On alloys and other crystals with few anions or none in our tests, it missed measured formation enthalpies by 0.05 eV per atom and volumes by 1.5% on average. Its competing phases and elements may have used any of our builds. Put on one zero, their energies agreed within 0.13 meV per atom in nine of ten, but about one magnetic run in fifty ended in another state."}, "notes": ["A learned potential took the relaxation's first steps, and DFT finished it. No distortion of lower symmetry was looked for, except any that an order of spins or orbitals brings, so the crystal may be unstable against one.", "The values with spin–orbit coupling rest on a further run, with no atom moved. All the others leave it out. In our tests on six compounds, our DFT code and VASP differed by 0.01 eV per atom on average in the coupling's effect on the formation energy.", "The hull is built from a list of measured and predicted phases of these elements, in the same method. Most of those were relaxed by a learned potential and then loosely by DFT, which in a few left the potential's cell as it was.", "In our tests the cohesive energies of 22 transition metals missed by 0.4 eV per atom on average, and a compound carries its elements' errors in proportion.", "The states at the Fermi level are averaged over about 0.1 eV.", "The formation energy is relative to hcp Mg and fcc Pt."], "structure": {"cell": {"a": 3.928}, "sites": [["Mg", "1a", 0, 0, 0], ["Pt", "3c", 0, 0.5, 0.5]], "relaxed_in": "r²SCAN", "before_relaxation": {"source": "a calculated one from the Materials Project", "space_group": "Pm-3m", "cell": {"a": 3.931}, "sites": [["Mg", "1a", 0, 0, 0], ["Pt", "3c", 0, 0.5, 0.5]]}}, "values": {"formation_energy_eV_per_atom": -0.625, "energy_above_hull_meV_per_atom": 0, "cohesive_energy_eV_per_atom": 5.31, "band_gap_eV": 0.0, "states_at_fermi_level_per_eV_per_atom": 0.94, "unenhanced_sommerfeld_coefficient_mJ_per_K2_per_mol_of_atoms": 2.22, "density_g_per_cm3": 16.7, "volume_Å3_per_atom": 15.16, "magnetic_order": "none", "formation_energy_with_spin_orbit_eV_per_atom": -0.595, "band_gap_with_spin_orbit_eV": 0.0, "states_at_fermi_level_with_spin_orbit_per_eV_per_atom": 0.98, "dimensions_of_bonding": 3, "is_polar": false, "nearest_neighbours_Å": {"Mg–Pt": 2.78}, "neighbours": {"Mg": "12 Pt at 2.78 Å [cuboctahedron]", "Pt": "4 Mg at 2.78 Å and 8 Pt at 2.78 Å [cuboctahedron]"}, "shortest_distances_of_other_pairs_Å": {"Mg–Mg": 3.93}, "lowest_mixture_of_other_formulas": [{"formula": "Mg3Pt7", "space_group": "C2/m", "share_of_atoms": 0.625, "formation_energy_eV_per_atom": -0.665, "structure_is_from": "Alexandria"}, {"formula": "MgPt5", "space_group": "Cmmm", "share_of_atoms": 0.375, "formation_energy_eV_per_atom": -0.439, "structure_is_from": "Alexandria"}], "energy_above_that_mixture_meV_per_atom": -45}, "measured": ["The measured enthalpy of formation is −0.461 eV per atom, at 298 K, by solution calorimetry, taken here to be of the form with space group Pm-3m (Dębski et al., Materials, 2025).", "A measured enthalpy of formation is usually for about 298 K, and from the elements in their standard states. It includes zero-point motion and the heat that the compound and its elements take up from 0 K, which a calculated formation energy leaves out.", "Measured: formation enthalpy -178 kJ/mol (powder, 298 K, solution calorimetry in tin).", "Measured: formation enthalpy -178 kJ/mol, or -0.461 eV per atom (at 298 K, by solution calorimetry).", "Measured: formation enthalpy -178 kJ/mol, or -0.4612 eV/atom (powder, 298 K, solution calorimetry in tin).", "Measured on MgPt3 (P4/mmm): volume 14.00 Å³/atom (diffraction)."], "notes_on_the_results": {"notes": ["Another structure of this formula, one built by analogy with a form of MgPd₃, in space group I4/mmm, lies 26 meV per atom above the crystal.", "The relaxed crystal is itself among the listed phases, one from the Materials Project, and the Materials Project or the COD lists a sample in its space group.", "No lower state came from starting with parallel or opposed spins."]}, "run_times": {"relaxation_and_ground_state": ["Our DFT code, r²SCAN single point, 11 runs: from 3 s (4 atoms, 128 k-points, spin-polarised) to 22 s (8 atoms, 432 k-points, spin-polarised, light settings) on 4 vCPUs, summing to 91 s.", "Our DFT code, r²SCAN relaxation, 2 runs (4 atoms): 3 s (686 k-points, 2 steps) and 22 s (3,456 k-points, 5 steps) on 4 vCPUs.", "Our DFT code, r²SCAN single point with band energies (4 atoms, 686 k-points, bands at 140 k-points): 6 s on 4 vCPUs (Intel Xeon 6975P-C).", "Our DFT code, r²SCAN single point with density of states (4 atoms, 2,916 k-points): 21 s on 4 vCPUs (AMD EPYC 7R43).", "Our DFT code, r²SCAN+SOC single point with density of states (4 atoms, 2,916 k-points): 23 s on 4 vCPUs (Intel Xeon Platinum 8259CL).", "Together these used 11 vCPU-minutes."]}}